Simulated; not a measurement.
{"formula": "CaVSiO5", "space_group": "C2/c", "property": "infrared spectrum", "method": {"name": "r²SCAN+U (U = 1 eV on V), from the harmonic vibrations at Γ and the Born charges, with those charges from Berry phases, and with the electronic permittivity in HSE06", "program": "dft", "known_error": "In our tests of r²SCAN on 200 measured infrared and Raman lines of 41 crystals, half of the frequencies were within 1.6% and nine in ten within 7%, soft ones worst, but no intensity was compared with a measurement; none of those tests was on a magnet."}, "notes": ["In our tests HSE06's electronic permittivity was 5% below the measured one in MnO, and 7 to 25% below PBEsol+U's in four oxides.", "By symmetry, the optical modes are 9Ag + 12Bg, seen in Raman spectra alone; and 11Au + 13Bu, seen in infrared spectra alone.", "Only a few kinds of bond are examined in naming a mode's motion, so it may also stretch others.", "The lines are at their harmonic, transverse frequencies, and a negative one is imaginary. Stability away from Γ wasn't calculated. Intensities are areas, averaged over directions and for a mole of the formula as it's written. A relative one has the largest as 100, and is null where symmetry forbids the line. Brackets give the direction of the field that is absorbed. Only the main shares of the kinetic energy are given.", "The remaining notes are on the crystal's structure and ground state.", "r²SCAN+U can choose the wrong magnetic order, or give one to a crystal that really has none.", "A U can give moments to a compound with one d electron that really has none, as it does the metal SrVO₃, and VO₂, whose ions really pair."], "caution": "Some of these results are doubtful; see the notes after them.", "values": {"infrared_active_lines": 24, "strongest_line_cm-1": null, "as_calculated_for_the_unstable_structure": {"strongest_line_cm-1": null, "its_intensity_km_per_mol": null, "total_intensity_km_per_mol": 12444, "highest_polar_longitudinal_frequency_cm-1": 1024, "lines": [{"frequency_cm-1": -207, "symmetry": "Bu (⊥ b)", "relative_intensity": 100, "raman_active": false, "kinetic_energy": "V 70%, O 26%"}, {"frequency_cm-1": 80, "symmetry": "Bg", "relative_intensity": null, "raman_active": true, "kinetic_energy": "Ca 72%, O 27%"}, {"frequency_cm-1": 113, "symmetry": "Bu (⊥ b)", "relative_intensity": 3, "raman_active": false, "kinetic_energy": "Ca 72%"}, {"frequency_cm-1": 154, "symmetry": "Bg", "relative_intensity": null, "raman_active": true, "kinetic_energy": "O 67%, Si 19%"}, {"frequency_cm-1": 175, "symmetry": "Au (∥ b)", "relative_intensity": 0, "raman_active": false, "kinetic_energy": "O 57%, V 36%"}, {"frequency_cm-1": 175, "symmetry": "Ag", "relative_intensity": null, "raman_active": true, "kinetic_energy": "O 53%, Ca 33%"}, {"frequency_cm-1": 196, "symmetry": "Bu (⊥ b)", "relative_intensity": 7, "raman_active": false, "kinetic_energy": "O 42%, Ca 30%, V 23%"}, {"frequency_cm-1": 209, "symmetry": "Bg", "relative_intensity": null, "raman_active": true, "kinetic_energy": "O 60%, Ca 34%"}, {"frequency_cm-1": 231, "symmetry": "Bg", "relative_intensity": null, "raman_active": true, "kinetic_energy": "Ca 65%, O 33%"}, {"frequency_cm-1": 234, "symmetry": "Bu (⊥ b)", "relative_intensity": 8, "raman_active": false, "kinetic_energy": "O 44%, Ca 38%, V 16%"}, {"frequency_cm-1": 264, "symmetry": "Bu (⊥ b)", "relative_intensity": 1, "raman_active": false, "kinetic_energy": "O 69%, V 18%"}, {"frequency_cm-1": 268, "symmetry": "Au (∥ b)", "relative_intensity": 0, "raman_active": false, "kinetic_energy": "Ca 37%, O 35%, V 22%"}, {"frequency_cm-1": 292, "symmetry": "Ag", "relative_intensity": null, "raman_active": true, "kinetic_energy": "Ca 55%, O 45%"}, {"frequency_cm-1": 307, "symmetry": "Bg", "relative_intensity": null, "raman_active": true, "kinetic_energy": "O 66%, Si 27%"}, {"frequency_cm-1": 311, "symmetry": "Ag", "relative_intensity": null, "raman_active": true, "kinetic_energy": "O 74%, Si 18%"}, {"frequency_cm-1": 312, "symmetry": "Au (∥ b)", "relative_intensity": 11, "raman_active": false, "kinetic_energy": "V 43%, O 40%, Ca 17%"}, {"frequency_cm-1": 324, "symmetry": "Au (∥ b)", "relative_intensity": 13, "raman_active": false, "kinetic_energy": "O 60%, V 21%, Ca 18%"}, {"frequency_cm-1": 325, "symmetry": "Bu (⊥ b)", "relative_intensity": 3, "raman_active": false, "kinetic_energy": "O 79%"}, {"frequency_cm-1": 334, "symmetry": "Bg", "relative_intensity": null, "raman_active": true, "kinetic_energy": "O 85%"}, {"frequency_cm-1": 337, "symmetry": "Bu (⊥ b)", "relative_intensity": 0, "raman_active": false, "kinetic_energy": "O 75%, V 20%"}, {"frequency_cm-1": 357, "symmetry": "Bg", "relative_intensity": null, "raman_active": true, "kinetic_energy": "O 90%"}, {"frequency_cm-1": 360, "symmetry": "Bu (⊥ b)", "relative_intensity": 27, "raman_active": false, "kinetic_energy": "V 57%, O 34%"}, {"frequency_cm-1": 361, "symmetry": "Au (∥ b)", "relative_intensity": 6, "raman_active": false, "kinetic_energy": "O 55%, V 39%"}, {"frequency_cm-1": 370, "symmetry": "Ag", "relative_intensity": null, "raman_active": true, "kinetic_energy": "O 100%"}, {"frequency_cm-1": 419, "symmetry": "Au (∥ b)", "relative_intensity": 5, "raman_active": false, "kinetic_energy": "O 81%, V 18%"}, {"frequency_cm-1": 426, "symmetry": "Ag", "relative_intensity": null, "raman_active": true, "kinetic_energy": "O 98%"}, {"frequency_cm-1": 450, "symmetry": "Bu (⊥ b)", "relative_intensity": 46, "raman_active": false, "kinetic_energy": "O 78%, Si 16%"}, {"frequency_cm-1": 460, "symmetry": "Au (∥ b)", "relative_intensity": 2, "raman_active": false, "kinetic_energy": "O 86%"}, {"frequency_cm-1": 475, "symmetry": "Ag", "relative_intensity": null, "raman_active": true, "kinetic_energy": "O 94%"}, {"frequency_cm-1": 491, "symmetry": "Bu (⊥ b)", "relative_intensity": 0, "raman_active": false, "kinetic_energy": "O 71%, Si 24%"}, {"frequency_cm-1": 531, "symmetry": "Bg", "relative_intensity": null, "raman_active": true, "kinetic_energy": "O 79%, Si 21%"}, {"frequency_cm-1": 541, "symmetry": "Au (∥ b)", "relative_intensity": 0, "raman_active": false, "kinetic_energy": "O 59%, Si 26%"}, {"frequency_cm-1": 550, "symmetry": "Bg", "relative_intensity": null, "raman_active": true, "kinetic_energy": "O 74%, Si 23%"}, {"frequency_cm-1": 558, "symmetry": "Bu (⊥ b)", "relative_intensity": 3, "raman_active": false, "kinetic_energy": "O 70%, Si 20%"}, {"frequency_cm-1": 560, "symmetry": "Ag", "relative_intensity": null, "raman_active": true, "kinetic_energy": "O 76%, Si 23%"}, {"frequency_cm-1": 594, "symmetry": "Au (∥ b)", "relative_intensity": 3, "raman_active": false, "kinetic_energy": "V 66%, O 32%"}, {"frequency_cm-1": 747, "symmetry": "Bg", "relative_intensity": null, "raman_active": true, "kinetic_energy": "O 84%, Si 16%"}, {"frequency_cm-1": 858, "symmetry": "Bu (⊥ b)", "relative_intensity": 32, "raman_active": false, "kinetic_energy": "O 58%, Si 41%", "motion": "stretches Si–O"}, {"frequency_cm-1": 861, "symmetry": "Au (∥ b)", "relative_intensity": 17, "raman_active": false, "kinetic_energy": "O 78%, Si 21%", "motion": "stretches Si–O"}, {"frequency_cm-1": 880, "symmetry": "Ag", "relative_intensity": null, "raman_active": true, "kinetic_energy": "O 84%, Si 16%", "motion": "stretches Si–O"}, {"frequency_cm-1": 882, "symmetry": "Bg", "relative_intensity": null, "raman_active": true, "kinetic_energy": "O 61%, Si 39%", "motion": "stretches Si–O"}, {"frequency_cm-1": 883, "symmetry": "Bu (⊥ b)", "relative_intensity": 20, "raman_active": false, "kinetic_energy": "O 62%, Si 38%", "motion": "stretches Si–O"}, {"frequency_cm-1": 906, "symmetry": "Au (∥ b)", "relative_intensity": 16, "raman_active": false, "kinetic_energy": "O 77%, Si 22%", "motion": "stretches Si–O"}, {"frequency_cm-1": 926, "symmetry": "Ag", "relative_intensity": null, "raman_active": true, "kinetic_energy": "O 77%, Si 23%", "motion": "stretches Si–O"}, {"frequency_cm-1": 981, "symmetry": "Bg", "relative_intensity": null, "raman_active": true, "kinetic_energy": "O 74%, Si 26%", "motion": "stretches Si–O"}]}}, "structure": {"cell": {"a": 6.534, "b": 8.67, "c": 6.91, "beta": 113.41}, "sites": [["Ca", "4e", 0, 0.3318, 0.25], ["V", "4a", 0, 0, 0], ["Si", "4e", 0, 0.6822, 0.25], ["O", "4e", 0, 0.0637, 0.25], ["O", "8f", 0.1037, 0.2111, 0.6155], ["O", "8f", 0.1854, 0.4346, 0.911]], "relaxed_in": "r²SCAN+U (U = 1 eV on V)", "starting_structure": "a calculated one from the Materials Project"}, "ground_state": {"method": "r²SCAN+U", "program": "dft", "energy_above_hull_meV_per_atom": 0, "magnetic_order": "antiferromagnetic", "kind_of_order_is_decided_in_this_method": false}, "notes_on_the_results": {"notes": ["The mode at 207i cm⁻¹ would give the strongest line if its frequency were real. No line or strength counts as a value, since the structure is unstable.", "The Born charges, as means over directions and each element's atoms, are 2.48 for Ca, 6.20 for V, 3.63 for Si and −2.46 for O. A line's dipole needn't follow from the mean Born charges, since their principal values run from 3.91 to 9.94 for V and from −7.64 to −1.03 for O.", "An imaginary frequency means that in r²SCAN+U the crystal would distort along that vibration. Moving the atoms along the vibration at 207i cm⁻¹ would lower the space group to Cc.", "The remaining notes are on the crystal's structure and ground state.", "The magnetic order is undecided, since the lowest states are too close to rank with confidence.", "The gap depends on the order: in r²SCAN+U and on the same k-points, another state, with a net moment of 1.0 μB per formula unit, has a gap that is 0.28 eV narrower."]}, "run_times": {"this_property": ["r²SCAN+U finite-difference Γ-point phonons with their ground state (32 atoms, 72 k-points, spin-polarised): 12 min on 16 vCPUs (AMD EPYC).", "r²SCAN+U single point with Berry-phase polarisation, 25 runs (32 atoms, 180 k-points, spin-polarised): 27 s to 2.3 min each on 16 vCPUs (AMD EPYC), summing to 44 min.", "HSE06 single point (32 atoms, 24 k-points, spin-polarised): 7.2 min on 16 vCPUs (AMD EPYC).", "HSE06 DFPT permittivity and Born charges with their ground state (32 atoms, 24 k-points, further k-points of its own for the field's response, spin-polarised): 7.1 min on 32 vCPUs (AMD EPYC).", "Together these used 21 vCPU-hours."]}}